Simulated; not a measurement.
{"formula": "La3IrAg2", "space_group": "Cmmm", "property": "plasma frequency and Fermi velocity", "method": {"name": "r²SCAN", "program": "The DFT code and BoltzTraP2 26.3.1", "known_error": "In our tests on 28 metals, its plasma frequencies missed the measured ones by 13% in the median and were mostly too high, most of all in the magnets Fe and FeSn, at 1.7 and 2.6 times the measured."}, "notes": ["BoltzTraP2 interpolated the bands from 5484 irreducible k-points. The sums over the Fermi surface are at 300 K, without spin–orbit coupling. The plasma frequency is Drude's, unscreened. All electrons are taken to have one mean free path λ, which isn't calculated. Correlations that make electrons heavier are left out."], "structure": {"cell": {"a": 5.195, "b": 15.676, "c": 7.637}, "sites": [["La", "4k", 0, 0, 0.2387], ["La", "8n", 0, 0.3212, 0.2215], ["Ir", "4i", 0, 0.1475, 0], ["Ag", "2b", 0.5, 0, 0], ["Ag", "2c", 0.5, 0, 0.5], ["Ag", "4j", 0, 0.1661, 0.5]], "relaxed_in": "r²SCAN", "starting_structure": "a calculated one from the Alexandria database"}, "values": {"plasma_frequency_eV": 3.34, "rms_fermi_velocity_1e5_m_per_s": 3.56, "resistivity_times_mean_free_path_1e-16_ohm_m2": 17.1, "lowest_plasma_frequency_eV": 2.93, "highest_plasma_frequency_eV": 3.95, "resistivity_times_mean_free_path_along_best_axis_1e-16_ohm_m2": 12.3, "resistivity_times_mean_free_path_along_worst_axis_1e-16_ohm_m2": 22.4}, "ground_state": {"method": "r²SCAN", "program": "dft", "energy_above_hull_meV_per_atom": 56, "magnetic_order": "none"}, "notes_on_the_results": {"notes": ["The plasma frequency is 3.95 eV along a, 3.03 along b and 2.93 along c, with a root mean square of 3.34. On their own k-mesh, these sums have 0.87 states per eV and atom at the Fermi level.", "The resistivity times λ is 12.3 × 10⁻¹⁶ Ω m² along a, 20.2 along b and 22.4 along c, with a harmonic mean of 17.1."]}, "run_times": {"this_property": ["r²SCAN single point with band energies, 18 runs (12 atoms, 144 k-points): from 11 s (bands at 50 k-points) to 70 s (bands at 793 k-points) on 16 vCPUs, summing to 13 min.", "BoltzTraP2, band interpolation and Boltzmann transport, 5 runs (12 atoms, 9 bands): from 3 s (50 irreducible k-points) to 34 s (2,049 irreducible k-points) on 4 vCPUs (AMD EPYC), summing to 53 s.", "BoltzTraP2, band interpolation and Boltzmann transport (12 atoms, 9 bands, 5,484 irreducible k-points): 96 s on 32 vCPUs (Intel Xeon).", "Together these used 4.3 vCPU-hours."]}}